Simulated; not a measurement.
{"formula": "Rb3Nb(O2)4", "space_group": "I-42m", "property": "Seebeck coefficient against doping and temperature", "of": {"carriers": "electrons"}, "method": {"name": "Boltzmann equation at a constant relaxation time, on HSE06's bands with spin–orbit coupling, as our own script fitted them to its levels and r²SCAN's", "program": "The DFT code and BoltzTraP2 26.3.1", "known_error": "In our only tests with gaps over 1 eV in r²SCAN, on three oxides and TiCoSb, whose gaps reach 2.2 eV, it fell short of all 14 measured coefficients, typically by a third."}, "notes": ["BoltzTraP2 interpolated the bands from 30 k-points that symmetry leaves distinct, and misses further points near the edges by about 1 meV.", "Each mass is that of one parabolic band with as many electrons and the same conductivity or Seebeck coefficient.", "The values without an axis are for grains of all orientations side by side.", "While one sign of carrier conducts, the coefficient depends on how the relaxation time changes with energy, and not on its length. The second set of values has scattering in proportion to the density of states, which in doped crystals missed measurements by more, nearly always falling short, and sometimes had the wrong sign.", "The highest power factor is sought among the dopings of 10¹⁷ to 10²¹ per cm³ that give the coefficient the carriers' own sign, and leave the Fermi level within 0.5 eV of the gap.", "Doping only moves the Fermi level in the static crystal's bands, which is crude at 10²¹ per cm³. Phonon drag and polarons are left out, and whether the crystal can be so doped or so heated isn't calculated.", "The remaining notes are on the crystal's structure and ground state.", "In a wide-gap oxide of Ti, V, Nb, Ta, Mo or W, the gap in r²SCAN is typically 0 to 15% below the measured edge of absorption, by our tests."], "structure": {"cell": {"a": 7.1, "c": 7.961}, "sites": [["Rb", "2a", 0, 0, 0], ["Rb", "4d", 0, 0.5, 0.25], ["Nb", "2b", 0, 0, 0.5], ["O", "8i", 0.1353, 0.1353, 0.3149], ["O", "8i", 0.2045, 0.2045, 0.4795]], "relaxed_in": "r²SCAN", "starting_structure": "a calculated one from the Materials Project"}, "values": {"net_doping_per_cm3": [1e+18, 1e+19, 1e+20, 1e+21], "seebeck_coefficient_microvolt_per_K": {"300 K": [-597, -399, -210, -64], "600 K": [-686, -487, -291, -107], "900 K": [-726, -527, -329, -133]}, "seebeck_coefficient_with_scattering_by_density_of_states_microvolt_per_K": {"300 K": [-533, -336, -150, -6], "600 K": [-624, -426, -230, -46], "900 K": [-675, -476, -278, -82]}, "seebeck_coefficient_by_axis_microvolt_per_K": {"a": {"300 K": [-598, -401, -211, -67], "600 K": [-688, -490, -294, -111], "900 K": [-728, -530, -332, -136]}, "c": {"300 K": [-591, -394, -204, -54], "600 K": [-675, -477, -280, -93], "900 K": [-714, -516, -318, -119]}}, "conductivity_over_relaxation_time_1e18_per_ohm_m_s": {"300 K": [0.011, 0.11, 1.0, 7.2], "600 K": [0.0071, 0.071, 0.68, 4.9], "900 K": [0.0045, 0.045, 0.44, 3.4]}, "conductivity_over_relaxation_time_by_axis_1e18_per_ohm_m_s": {"a": {"300 K": [0.013, 0.13, 1.2, 8.6], "600 K": [0.0084, 0.084, 0.81, 6.0], "900 K": [0.0054, 0.054, 0.52, 4.1]}, "c": {"300 K": [0.0074, 0.074, 0.7, 4.4], "600 K": [0.0045, 0.045, 0.43, 2.9], "900 K": [0.0027, 0.027, 0.26, 1.9]}}, "fermi_level_above_the_conduction_band_bottom_eV": {"300 K": [-0.12, -0.06, 0.01, 0.12], "600 K": [-0.3, -0.18, -0.06, 0.09], "900 K": [-0.52, -0.34, -0.16, 0.04]}, "conductivity_mass_in_electron_masses": {"300 K": [2.6, 2.6, 2.7, 3.9], "600 K": [4.0, 4.0, 4.1, 5.7], "900 K": [6.3, 6.3, 6.4, 8.3]}, "seebeck_mass_in_electron_masses": {"300 K": [2.2, 2.2, 2.2, 2.2], "600 K": [2.2, 2.2, 2.2, 2.0], "900 K": [2.0, 2.0, 2.0, 1.7]}, "highest_power_factor_over_relaxation_time_1e10_W_per_m_K2_s": {"300 K": 5.0, "600 K": 7.7, "900 K": 7.2}, "doping_at_that_power_factor_per_cm3": {"300 K": 2e+20, "600 K": 4e+20, "900 K": 5e+20}, "seebeck_coefficient_at_that_power_factor_microvolt_per_K": {"300 K": -151, "600 K": -184, "900 K": -198}, "gap_of_these_bands_eV": 4.65}, "ground_state": {"method": "r²SCAN", "program": "dft", "energy_above_hull_meV_per_atom": 79, "magnetic_order": "none"}, "notes_on_the_results": {"notes": ["The bands are r²SCAN's, corrected by a fit to HSE06's own levels at 34 k-points. Near the edges the fit misses a point that is left out of it by about 3 meV, on average.", "The bands have a gap of 4.65 eV, against a gap of 3.33 eV in r²SCAN with spin–orbit coupling.", "Within 0.3 eV of their bottom, the conduction bands have minima at the zone-boundary point k = (0, 0, 1) (one valley). Here k is in the reciprocal axes of the conventional cell. Valleys with a barrier of under 15 meV between them count as one."]}, "run_times": {"this_property": ["r²SCAN+SOC single point with band energies, 3 runs (12 atoms, 75 k-points): from 12 s (bands at 6 k-points) to 22 s (bands at 43 k-points) on 16 vCPUs (Intel Xeon), summing to 49 s.", "Gaussian-process model of a hybrid's correction to the bands, 3 runs: 1 to 2 s each on 4 vCPUs (Intel Xeon), summing to 4 s.", "HSE06+SOC single point with band energies, 2 runs (12 atoms, 3×3×3 k-mesh, light settings): 88 s (bands at 10 k-points) and 3.4 min (bands at 18 k-points) on 16 vCPUs (Intel Xeon).", "BoltzTraP2, band interpolation and Boltzmann transport (12 atoms, 12 bands, 30 irreducible k-points): 6 s on 4 vCPUs (Intel Xeon).", "BoltzTraP2, band interpolation and search for valleys (12 atoms, 12 bands, 30 irreducible k-points): 3 s on 4 vCPUs (Intel Xeon).", "Together these used 92 vCPU-minutes."]}}